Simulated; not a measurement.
{"formula": "Cs3In2Br7", "space_group": "I4/mmm", "property": "band gap", "method": {"name": "HSE06, without phonons or spin–orbit coupling, but for the values that name the coupling", "program": "dft", "known_error": "In our tests HSE06 closed several narrow gaps, of up to 0.3 eV, and an optical one of 0.75 eV. A zero can also be false where the real crystal has a lower symmetry."}, "notes": ["The calculation keeps the crystal's symmetry, so it could miss a gap that needs orbitals or charges to order, or atoms to pair."], "caution": "The crystal's structure or ground state is in some doubt; see the notes after the results.", "values": {"band_gap_eV": 0.0, "band_gap_with_spin_orbit_eV": 0.0}, "structure": {"cell": {"a": 5.615, "c": 29.085}, "sites": [["Cs", "2a", 0, 0, 0], ["Cs", "4e", 0, 0, 0.181], ["In", "4e", 0, 0, 0.401], ["Br", "2b", 0, 0, 0.5], ["Br", "4e", 0, 0, 0.3033], ["Br", "8g", 0, 0.5, 0.096]], "relaxed_in": "r²SCAN+rVV10", "starting_structure": "a calculated one from the Alexandria database"}, "ground_state": {"method": "r²SCAN+rVV10", "program": "dft", "energy_above_hull_meV_per_atom": 43, "band_gap_eV": 0.0, "magnetic_order": "none"}, "notes_on_the_results": {"notes": ["When HSE06 is made self-consistent with spin–orbit coupling, there is still no gap.", "The remaining notes are on the crystal's structure and ground state.", "In our runs, under 1% of the halogen-rich crystals that began from a measured structure were metals without moments. So the real crystal may distort, split its valences or take moments, and have a gap, though HSE06 seldom opened one in such a metal's own structure."]}, "run_times": {"this_property": ["HSE06 single point with band energies (12 atoms, 49 k-points, bands at 5 k-points): 31 s on 16 vCPUs (Intel Xeon).", "r²SCAN+SOC single point with band energies (12 atoms, 72 k-points, with a search for the band edges over many further k-points): 22 s on 16 vCPUs (Intel Xeon).", "HSE06+SOC single point with band energies (12 atoms, 49 k-points, bands at 3 k-points): 3.3 min on 32 vCPUs (Intel Xeon).", "r²SCAN single point, 2 runs (12 atoms): 7 s (25 k-points) and 24 s (243 k-points) on 4 vCPUs (Intel Xeon).", "r²SCAN single point with band energies (12 atoms, 100 k-points, bands at 65 k-points): 16 s on 16 vCPUs (Intel Xeon).", "Together these used 2.1 vCPU-hours."]}}